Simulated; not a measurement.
{"material": "amorphous Sc₀.₈Al₀.₂O₁.₅ on Si", "family": "amorphous insulators on silicon, germanium and other cubic channels", "design": {"channel": "Si", "host": "Sc", "guest": "Al", "share": 0.2, "nitrogen": 0}, "what": "one periodic stack of amorphous Sc₀.₈Al₀.₂O₁.₅ and Si(001), with two interfaces", "formula": "Al10Sc40O91Si88", "method": "A stack is periodic, with two abrupt interfaces on Si(001), and has no native oxide, interlayer, hydrogen or fixed charge. The insulator has just enough extra anions to take the electrons of the faces' cut bonds. The insulator was melted and quenched between the faces by the learned potential PET-MAD, with every mass set to 25 u, under restraints that keep the channel whole, its back bonds free of anions, the anions apart and the film unpolarised. Then r²SCAN relaxed it for up to about eight steps at one k-point, with the channel's inner planes held, and lined up the two sides by the potentials at their atoms. The insulator's edges are medians over 6 cells of the glass alone, which PET-MAD quenched and r²SCAN relaxed. They are from PBE0 with 1/ε∞ of exact exchange, in one snapshot of PET-MAD's zero-point and 300 K vibrations. The channel's edges are HSE06's at r²SCAN's lattice, with the valence edge raised as spin–orbit coupling raises r²SCAN's. The code is our DFT code, but for the channel's lattice and spin–orbit shift and the glass's ε∞, which are VASP's.", "check_against_measurements": {"summary": "This method failed its check, against internal photoemission from one group on 12 channels and photoemission from seven groups on silicon. Between channels, a change in the insulator's conduction edge over the channel's valence edge was 0.68 eV off (root mean square), where 0.5 was allowed and predicting no change gives 0.70. A change of insulator was 0.69 eV off for electrons, against 0.64, and 0.87 for holes, against 0.92. Without silica, both were about twice as far off as predicting no change. Against internal photoemission, the conduction edges of insulators other than silica lay 0.5 eV too low on silicon, on average, and 0.5 eV too high on germanium. Barriers for holes were 0.7 eV too high on average, and Al₂O₃'s and HfO₂'s on silicon 0.9 to 2.3 eV too high. Nine of the alloy channels weren't compared, SiGe among them. The channel's gap, which the barrier for electrons subtracts, is unchecked, as are the density, the permittivity and the bonds.", "properties": {}}, "caveats": ["The potential feels no long-range field, and it sets where the ions near the interface end up, and so the interface's dipole. Melting eight pairs again in r²SCAN moved their mean barriers by up to 0.7 eV, and the standard errors leave that out.", "A stack has a gap if r²SCAN gives it over 0.3 eV at its one k-point. The others are averaged in, and the mean is unsound if they are the majority.", "By our own rule, a cell is partly crystallised if its cations' strongest Bragg peak is over half a perfect crystal's. Glassy ones have 0.15 to 0.4 of it, and some lie between.", "The hybrid's gaps of these glasses can miss those of real films by about 2 eV either way. Silica's is 9.9 eV against a measured 8.9 (Afanas'ev and Stesmans, 2000)."], "against_photoemission": "This very pair wasn't compared. In the check's Sc₂O₃ on Si, the insulator's conduction edge over the channel's valence edge is 0.33 eV below one group's measured value, and the barrier for holes is 0.51 eV above what follows from that group's gap of the insulator. This design may miss by another amount.", "this_stack": {"electron_barrier_ev": 1.303, "hole_barrier_ev": 3.617, "r2scan_gap_at_one_k_point_ev": 1.256}, "mean_of_all_stacks": {"electron_barrier_ev": 1.473, "hole_barrier_ev": 3.447, "percent_with_a_gap": 100.0}, "partly_crystallised": false, "strongest_bragg_peak_of_the_cations": 0.316, "mean_atom_of_the_channel_faces": {"bonds_to_insulator_anions": 2.0, "bonds_to_insulator_cations": 0.0, "bonds_along_the_face": 0.0, "share_with_under_four_bonds": 0.0}, "largest_force_left_ev_angstrom": 0.055, "quench_ps": 14.4, "structure_from_learned_potential": {"lattice_angstrom": [[10.88, 0.0, 0.0], [0.0, 10.88, 0.0], [0.0, 0.0, 31.304]], "sites_fractional": [["Si", 0.0232, 0.0222, 0.4319], ["Si", 0.2324, 0.2309, 0.4347], ["Si", 0.0256, 0.5238, 0.4332], ["Si", 0.2194, 0.745, 0.4369], ["Si", 0.5262, 0.0195, 0.4393], ["Si", 0.7296, 0.238, 0.435], ["Si", 0.5203, 0.5265, 0.4348], ["Si", 0.7362, 0.7274, 0.4413], ["Si", 0.1302, 0.3775, 0.3912], ["Si", 0.3801, 0.123, 0.394], ["Si", 0.1254, 0.8801, 0.3883], ["Si", 0.3747, 0.638, 0.3947], ["Si", 0.6232, 0.38, 0.3914], ["Si", 0.8779, 0.1341, 0.3921], ["Si", 0.6325, 0.8755, 0.3961], ["Si", 0.8775, 0.6297, 0.393], ["Si", 0.0019, 0.2553, 0.3476], ["Si", 0.2561, 0.0023, 0.3476], ["Si", 0.998, 0.753, 0.3473], ["Si", 0.2572, 0.5047, 0.349], ["Si", 0.4993, 0.2513, 0.3486], ["Si", 0.7536, 0.0011, 0.3497], ["Si", 0.5028, 0.756, 0.3498], ["Si", 0.7536, 0.5018, 0.3486], ["Si", 0.125, 0.125, 0.3041], ["Si", 0.375, 0.375, 0.3041], ["Si", 0.125, 0.625, 0.3041], ["Si", 0.375, 0.875, 0.3041], ["Si", 0.625, 0.125, 0.3041], ["Si", 0.875, 0.375, 0.3041], ["Si", 0.625, 0.625, 0.3041], ["Si", 0.875, 0.875, 0.3041], ["Si", 0.0, 0.0, 0.2607], ["Si", 0.25, 0.25, 0.2607], ["Si", 0.0, 0.5, 0.2607], ["Si", 0.25, 0.75, 0.2607], ["Si", 0.5, 0.0, 0.2607], ["Si", 0.75, 0.25, 0.2607], ["Si", 0.5, 0.5, 0.2607], ["Si", 0.75, 0.75, 0.2607], ["Si", 0.125, 0.375, 0.2172], ["Si", 0.375, 0.125, 0.2172], ["Si", 0.125, 0.875, 0.2172], ["Si", 0.375, 0.625, 0.2172], ["Si", 0.625, 0.375, 0.2172], ["Si", 0.875, 0.125, 0.2172], ["Si", 0.625, 0.875, 0.2172], ["Si", 0.875, 0.625, 0.2172], ["Si", 0.0, 0.25, 0.1738], ["Si", 0.25, 0.0, 0.1738], ["Si", 0.0, 0.75, 0.1738], ["Si", 0.25, 0.5, 0.1738], ["Si", 0.5, 0.25, 0.1738], ["Si", 0.75, 0.0, 0.1738], ["Si", 0.5, 0.75, 0.1738], ["Si", 0.75, 0.5, 0.1738], ["Si", 0.125, 0.125, 0.1303], ["Si", 0.375, 0.375, 0.1303], ["Si", 0.125, 0.625, 0.1303], ["Si", 0.375, 0.875, 0.1303], ["Si", 0.625, 0.125, 0.1303], ["Si", 0.875, 0.375, 0.1303], ["Si", 0.625, 0.625, 0.1303], ["Si", 0.875, 0.875, 0.1303], ["Si", 0.9962, 0.9999, 0.0842], ["Si", 0.254, 0.2504, 0.0886], ["Si", 0.9932, 0.5041, 0.0877], ["Si", 0.2493, 0.7561, 0.0862], ["Si", 0.5005, 0.9979, 0.0848], ["Si", 0.748, 0.2522, 0.0834], ["Si", 0.4997, 0.4983, 0.0843], ["Si", 0.7483, 0.7557, 0.0857], ["Si", 0.1302, 0.3825, 0.0491], ["Si", 0.3758, 0.1295, 0.043], ["Si", 0.125, 0.8769, 0.0398], ["Si", 0.3744, 0.6325, 0.043], ["Si", 0.6272, 0.3795, 0.0364], ["Si", 0.8679, 0.121, 0.0381], ["Si", 0.6287, 0.8779, 0.0381], ["Si", 0.8705, 0.63, 0.0425], ["Si", 0.0228, 0.2434, 0.008], ["Si", 0.2259, 0.0333, 0.9994], ["Si", 0.013, 0.7322, 0.998], ["Si", 0.2229, 0.5291, 0.0037], ["Si", 0.5171, 0.2285, 0.9959], ["Si", 0.7253, 0.0161, 0.9854], ["Si", 0.5174, 0.733, 0.9974], ["Si", 0.7329, 0.5348, 0.993], ["Sc", 0.7857, 0.7004, 0.7041], ["Sc", 0.1344, 0.0262, 0.6207], ["O", 0.023, 0.8026, 0.8568], ["O", 0.4686, 0.2616, 0.6256], ["Sc", 0.4989, 0.4996, 0.7517], ["Sc", 0.1955, 0.8513, 0.5417], ["O", 0.9549, 0.5573, 0.8108], ["O", 0.9752, 0.1397, 0.7272], ["O", 0.7755, 0.6754, 0.7747], ["Sc", 0.8942, 0.187, 0.669], ["O", 0.3089, 0.8876, 0.7935], ["O", 0.4634, 0.4652, 0.4766], ["O", 0.2664, 0.0765, 0.8488], ["O", 0.457, 0.3524, 0.79], ["O", 0.5189, 0.1158, 0.7142], ["O", 0.208, 0.8659, 0.6062], ["Sc", 0.357, 0.1671, 0.9086], ["Sc", 0.8764, 0.3889, 0.5209], ["Sc", 0.4355, 0.4783, 0.6336], ["O", 0.0757, 0.0139, 0.551], ["O", 0.9582, 0.9504, 0.47], ["O", 0.2566, 0.2917, 0.5671], ["O", 0.8376, 0.874, 0.7213], ["Sc", 0.1213, 0.4893, 0.8157], ["Sc", 0.3208, 0.2268, 0.8096], ["O", 0.4909, 0.979, 0.4871], ["Sc", 0.5963, 0.2046, 0.7708], ["Sc", 0.3857, 0.6949, 0.8472], ["O", 0.2494, 0.6274, 0.8102], ["O", 0.6635, 0.3822, 0.752], ["O", 0.4623, 0.0849, 0.8001], ["O", 0.6164, 0.4696, 0.6267], ["O", 0.7042, 0.1426, 0.8448], ["Sc", 0.6554, 0.9845, 0.8728], ["Sc", 0.9949, 0.518, 0.6776], ["O", 0.6203, 0.6315, 0.9819], ["O", 0.7719, 0.8474, 0.8479], ["O", 0.0136, 0.0187, 0.8922], ["O", 0.6392, 0.8385, 0.6612], ["O", 0.4722, 0.0154, 0.8949], ["O", 0.4091, 0.547, 0.8809], ["Sc", 0.2428, 0.7431, 0.7611], ["Sc", 0.3952, 0.3838, 0.5256], ["Sc", 0.9473, 0.6425, 0.5898], ["Sc", 0.9532, 0.4453, 0.919], ["O", 0.1587, 0.309, 0.8027], ["O", 0.0647, 0.7885, 0.763], ["O", 0.448, 0.2617, 0.9523], ["O", 0.4118, 0.6764, 0.6355], ["Al", 0.4458, 0.6815, 0.5772], ["O", 0.2412, 0.822, 0.4796], ["O", 0.2892, 0.0066, 0.9523], ["Al", 0.7344, 0.6864, 0.5406], ["Sc", 0.1691, 0.1693, 0.5234], ["O", 0.5642, 0.8658, 0.7446], ["O", 0.3594, 0.6083, 0.7267], ["Sc", 0.6445, 0.3039, 0.6066], ["Sc", 0.2177, 0.7942, 0.6615], ["O", 0.0437, 0.7514, 0.5473], ["O", 0.6208, 0.1238, 0.9825], ["O", 0.1288, 0.1231, 0.4531], ["Sc", 0.6887, 0.9813, 0.705], ["O", 0.0326, 0.3253, 0.6778], ["O", 0.0075, 0.2549, 0.5339], ["O", 0.1282, 0.6271, 0.4465], ["O", 0.7416, 0.1015, 0.7535], ["O", 0.9868, 0.3161, 0.964], ["Sc", 0.3899, 0.2357, 0.6857], ["Sc", 0.0038, 0.9393, 0.7314], ["O", 0.5278, 0.6106, 0.8068], ["O", 0.0974, 0.9369, 0.6761], ["O", 0.5211, 0.2549, 0.5461], ["O", 0.8181, 0.0317, 0.5489], ["Sc", 0.9288, 0.7409, 0.8072], ["O", 0.6135, 0.6137, 0.7084], ["O", 0.1114, 0.1308, 0.9856], ["Al", 0.3668, 0.1844, 0.5898], ["O", 0.8758, 0.2843, 0.7973], ["O", 0.134, 0.4645, 0.7396], ["O", 0.9856, 0.0161, 0.7963], ["O", 0.2836, 0.4681, 0.9631], ["O", 0.4581, 0.7976, 0.9556], ["O", 0.779, 0.7612, 0.4908], ["O", 0.8457, 0.5111, 0.7163], ["Sc", 0.6624, 0.144, 0.5256], ["O", 0.3371, 0.8501, 0.7066], ["O", 0.9554, 0.7862, 0.9546], ["Sc", 0.1163, 0.2765, 0.7393], ["Sc", 0.5194, 0.436, 0.8465], ["Sc", 0.1298, 0.3323, 0.6212], ["Al", 0.2413, 0.521, 0.7029], ["Sc", 0.498, 0.7476, 0.6895], ["O", 0.5224, 0.8563, 0.8397], ["O", 0.1088, 0.6181, 0.9861], ["O", 0.7045, 0.412, 0.8411], ["O", 0.6306, 0.6217, 0.4495], ["O", 0.1462, 0.6376, 0.6815], ["O", 0.3942, 0.3044, 0.8665], ["O", 0.8932, 0.6604, 0.6526], ["O", 0.6328, 0.1264, 0.4529], ["Sc", 0.9208, 0.8846, 0.5268], ["Sc", 0.6823, 0.4372, 0.6894], ["O", 0.9647, 0.4617, 0.4741], ["O", 0.5941, 0.706, 0.5617], ["O", 0.9084, 0.2915, 0.887], ["O", 0.3279, 0.0612, 0.553], ["O", 0.4832, 0.3963, 0.6964], ["Sc", 0.1124, 0.959, 0.8416], ["Sc", 0.2736, 0.4279, 0.904], ["O", 0.5803, 0.0071, 0.5686], ["O", 0.2679, 0.4114, 0.6612], ["O", 0.9984, 0.1643, 0.615], ["O", 0.7763, 0.0416, 0.6502], ["Al", 0.9176, 0.1521, 0.5653], ["Al", 0.3822, 0.9005, 0.9242], ["Sc", 0.4117, 0.9856, 0.7464], ["O", 0.753, 0.9738, 0.9348], ["O", 0.1965, 0.2534, 0.9113], ["Al", 0.3911, 0.9643, 0.84], ["O", 0.7808, 0.2556, 0.5653], ["O", 0.8182, 0.7924, 0.5748], ["O", 0.7537, 0.2941, 0.6592], ["O", 0.8258, 0.5533, 0.5492], ["Al", 0.7947, 0.2773, 0.8478], ["O", 0.806, 0.506, 0.9491], ["O", 0.2775, 0.2766, 0.482], ["Sc", 0.0385, 0.1828, 0.9178], ["Sc", 0.6333, 0.7714, 0.7986], ["Sc", 0.8062, 0.4754, 0.7823], ["O", 0.3807, 0.8108, 0.5519], ["Al", 0.8867, 0.1348, 0.7762], ["O", 0.2646, 0.1503, 0.6364], ["Al", 0.4493, 0.9534, 0.5405], ["Sc", 0.7094, 0.9208, 0.6056], ["O", 0.2783, 0.1849, 0.7375], ["O", 0.0352, 0.4859, 0.6115], ["Sc", 0.9077, 0.8693, 0.9016], ["O", 0.3092, 0.8449, 0.878], ["O", 0.1086, 0.4844, 0.882], ["O", 0.7636, 0.2832, 0.4832], ["O", 0.4011, 0.5225, 0.5697]]}, "structure_after_r2scan": {"lattice_angstrom": [[10.88, 0.0, 0.0], [0.0, 10.88, 0.0], [0.0, 0.0, 31.304]], "sites_fractional": [["Si", 0.0215, 0.0153, 0.4311], ["Si", 0.2313, 0.2241, 0.4347], ["Si", 0.026, 0.5193, 0.4347], ["Si", 0.2192, 0.7406, 0.4363], ["Si", 0.5275, 0.0148, 0.439], ["Si", 0.7319, 0.2338, 0.4337], ["Si", 0.5183, 0.5197, 0.4348], ["Si", 0.7323, 0.7197, 0.4417], ["Si", 0.1302, 0.3742, 0.3923], ["Si", 0.3795, 0.1184, 0.3944], ["Si", 0.1254, 0.8755, 0.388], ["Si", 0.374, 0.6334, 0.3952], ["Si", 0.6236, 0.3769, 0.3915], ["Si", 0.8785, 0.1301, 0.3916], ["Si", 0.6317, 0.87, 0.3965], ["Si", 0.8768, 0.6247, 0.3943], ["Si", 0.0019, 0.254, 0.3476], ["Si", 0.2544, 0.9999, 0.3473], ["Si", 0.9957, 0.7498, 0.3475], ["Si", 0.2555, 0.5024, 0.3491], ["Si", 0.4985, 0.2491, 0.3486], ["Si", 0.7518, 0.9985, 0.3495], ["Si", 0.5009, 0.7526, 0.3497], ["Si", 0.7526, 0.5005, 0.3485], ["Si", 0.125, 0.125, 0.3041], ["Si", 0.375, 0.375, 0.3041], ["Si", 0.125, 0.625, 0.3041], ["Si", 0.375, 0.875, 0.3041], ["Si", 0.625, 0.125, 0.3041], ["Si", 0.875, 0.375, 0.3041], ["Si", 0.625, 0.625, 0.3041], ["Si", 0.875, 0.875, 0.3041], ["Si", 0.0, 0.0, 0.2607], ["Si", 0.25, 0.25, 0.2607], ["Si", 0.0, 0.5, 0.2607], ["Si", 0.25, 0.75, 0.2607], ["Si", 0.5, 0.0, 0.2607], ["Si", 0.75, 0.25, 0.2607], ["Si", 0.5, 0.5, 0.2607], ["Si", 0.75, 0.75, 0.2607], ["Si", 0.125, 0.375, 0.2172], ["Si", 0.375, 0.125, 0.2172], ["Si", 0.125, 0.875, 0.2172], ["Si", 0.375, 0.625, 0.2172], ["Si", 0.625, 0.375, 0.2172], ["Si", 0.875, 0.125, 0.2172], ["Si", 0.625, 0.875, 0.2172], ["Si", 0.875, 0.625, 0.2172], ["Si", 0.0, 0.25, 0.1738], ["Si", 0.25, 0.0, 0.1738], ["Si", 0.0, 0.75, 0.1738], ["Si", 0.25, 0.5, 0.1738], ["Si", 0.5, 0.25, 0.1738], ["Si", 0.75, 0.0, 0.1738], ["Si", 0.5, 0.75, 0.1738], ["Si", 0.75, 0.5, 0.1738], ["Si", 0.125, 0.125, 0.1303], ["Si", 0.375, 0.375, 0.1303], ["Si", 0.125, 0.625, 0.1303], ["Si", 0.375, 0.875, 0.1303], ["Si", 0.625, 0.125, 0.1303], ["Si", 0.875, 0.375, 0.1303], ["Si", 0.625, 0.625, 0.1303], ["Si", 0.875, 0.875, 0.1303], ["Si", 0.9956, 0.9992, 0.0847], ["Si", 0.2537, 0.2498, 0.0885], ["Si", 0.9935, 0.5024, 0.0881], ["Si", 0.2503, 0.7537, 0.0866], ["Si", 0.5002, 0.9973, 0.085], ["Si", 0.7466, 0.2504, 0.0833], ["Si", 0.5006, 0.4964, 0.0847], ["Si", 0.7485, 0.7543, 0.0857], ["Si", 0.1272, 0.379, 0.049], ["Si", 0.3733, 0.1261, 0.0429], ["Si", 0.1224, 0.8727, 0.0412], ["Si", 0.3735, 0.6273, 0.0437], ["Si", 0.6235, 0.375, 0.036], ["Si", 0.8646, 0.1167, 0.038], ["Si", 0.6253, 0.8743, 0.0382], ["Si", 0.8693, 0.6255, 0.043], ["Si", 0.0202, 0.2373, 0.0088], ["Si", 0.223, 0.0257, 0.0008], ["Si", 0.012, 0.7276, 0.9997], ["Si", 0.2212, 0.5246, 0.0046], ["Si", 0.5123, 0.2234, 0.9955], ["Si", 0.7191, 0.0106, 0.9859], ["Si", 0.5157, 0.7265, 0.9983], ["Si", 0.7314, 0.5292, 0.9945], ["Sc", 0.7759, 0.677, 0.7035], ["Sc", 0.1231, 0.002, 0.6215], ["O", 0.0098, 0.7834, 0.8575], ["O", 0.4597, 0.2392, 0.624], ["Sc", 0.4914, 0.4748, 0.7519], ["Sc", 0.1961, 0.8366, 0.5409], ["O", 0.9463, 0.5351, 0.8115], ["O", 0.9683, 0.1162, 0.7266], ["O", 0.7659, 0.6501, 0.7759], ["Sc", 0.8842, 0.1638, 0.6681], ["O", 0.3024, 0.8625, 0.7938], ["O", 0.4607, 0.4559, 0.4765], ["O", 0.2567, 0.0563, 0.8482], ["O", 0.4519, 0.3288, 0.7906], ["O", 0.5125, 0.0897, 0.7152], ["O", 0.2094, 0.8503, 0.6058], ["Sc", 0.3512, 0.1493, 0.9095], ["Sc", 0.8767, 0.3767, 0.5211], ["Sc", 0.4263, 0.4547, 0.6318], ["O", 0.0744, 0.9977, 0.551], ["O", 0.9597, 0.94, 0.4693], ["O", 0.2521, 0.2737, 0.5685], ["O", 0.8297, 0.8479, 0.7234], ["Sc", 0.1123, 0.4674, 0.8172], ["Sc", 0.3117, 0.206, 0.8094], ["O", 0.5038, 0.9788, 0.4891], ["Sc", 0.5928, 0.1794, 0.7746], ["Sc", 0.3742, 0.675, 0.8475], ["O", 0.2386, 0.6064, 0.8102], ["O", 0.6563, 0.3566, 0.752], ["O", 0.4537, 0.0613, 0.8008], ["O", 0.6073, 0.4466, 0.6269], ["O", 0.6884, 0.1261, 0.8428], ["Sc", 0.6437, 0.9655, 0.8728], ["Sc", 0.9875, 0.4969, 0.6775], ["O", 0.6205, 0.6272, 0.9826], ["O", 0.7591, 0.8308, 0.8485], ["O", 0.0057, 0.0018, 0.8925], ["O", 0.635, 0.8103, 0.6633], ["O", 0.4618, 0.9966, 0.8947], ["O", 0.3983, 0.5271, 0.8807], ["Sc", 0.2334, 0.7194, 0.7605], ["Sc", 0.3983, 0.3667, 0.5245], ["Sc", 0.9451, 0.6281, 0.5896], ["Sc", 0.9417, 0.4276, 0.9183], ["O", 0.1505, 0.2896, 0.8017], ["O", 0.0561, 0.7659, 0.7634], ["O", 0.441, 0.2525, 0.9513], ["O", 0.4032, 0.6578, 0.6357], ["Al", 0.447, 0.6678, 0.5781], ["O", 0.2433, 0.8193, 0.479], ["O", 0.2821, 0.9934, 0.9531], ["Al", 0.7323, 0.6762, 0.5416], ["Sc", 0.1667, 0.154, 0.5224], ["O", 0.5578, 0.8405, 0.7457], ["O", 0.3514, 0.5827, 0.7269], ["Sc", 0.637, 0.283, 0.6034], ["Sc", 0.2188, 0.7702, 0.6597], ["O", 0.0447, 0.7363, 0.5479], ["O", 0.6174, 0.1204, 0.9812], ["O", 0.1264, 0.1167, 0.4529], ["Sc", 0.6826, 0.9574, 0.7058], ["O", 0.0218, 0.3038, 0.6767], ["O", 0.0092, 0.2419, 0.5357], ["O", 0.126, 0.6257, 0.4482], ["O", 0.7355, 0.0769, 0.7542], ["O", 0.9836, 0.3052, 0.9636], ["Sc", 0.3865, 0.2109, 0.6863], ["Sc", 0.9963, 0.9151, 0.7307], ["O", 0.5166, 0.5892, 0.8071], ["O", 0.0916, 0.9082, 0.6761], ["O", 0.5354, 0.2506, 0.5432], ["O", 0.8172, 0.0181, 0.5451], ["Sc", 0.9209, 0.7192, 0.8071], ["O", 0.605, 0.5876, 0.7093], ["O", 0.1086, 0.1231, 0.9869], ["Al", 0.3495, 0.1615, 0.5926], ["O", 0.8681, 0.2605, 0.7974], ["O", 0.1227, 0.4441, 0.7374], ["O", 0.9797, 0.9934, 0.796], ["O", 0.2787, 0.4602, 0.9637], ["O", 0.4533, 0.785, 0.9558], ["O", 0.775, 0.7526, 0.4919], ["O", 0.8362, 0.488, 0.7159], ["Sc", 0.6633, 0.1281, 0.5227], ["O", 0.3316, 0.8256, 0.7073], ["O", 0.952, 0.7803, 0.9561], ["Sc", 0.1078, 0.2568, 0.7382], ["Sc", 0.51, 0.4156, 0.8471], ["Sc", 0.1184, 0.3124, 0.6199], ["Al", 0.2334, 0.4995, 0.7017], ["Sc", 0.4913, 0.7217, 0.6907], ["O", 0.512, 0.8351, 0.8403], ["O", 0.1126, 0.6191, 0.9872], ["O", 0.6962, 0.3916, 0.8407], ["O", 0.6263, 0.6155, 0.4519], ["O", 0.1404, 0.6179, 0.6806], ["O", 0.3839, 0.285, 0.866], ["O", 0.8868, 0.6408, 0.6529], ["O", 0.6338, 0.1229, 0.4507], ["Sc", 0.9209, 0.8709, 0.5252], ["Sc", 0.6726, 0.4095, 0.6889], ["O", 0.9693, 0.4565, 0.4767], ["O", 0.5995, 0.7047, 0.569], ["O", 0.8972, 0.2707, 0.8877], ["O", 0.3277, 0.0457, 0.5529], ["O", 0.4746, 0.3726, 0.6961], ["Sc", 0.1026, 0.9385, 0.8428], ["Sc", 0.2662, 0.4085, 0.9061], ["O", 0.5788, 0.9929, 0.571], ["O", 0.2594, 0.3913, 0.6599], ["O", 0.9899, 0.1418, 0.6148], ["O", 0.7723, 0.0124, 0.6515], ["Al", 0.9145, 0.136, 0.5639], ["Al", 0.3712, 0.8838, 0.925], ["Sc", 0.4087, 0.9585, 0.7472], ["O", 0.7444, 0.963, 0.935], ["O", 0.1896, 0.2333, 0.9116], ["Al", 0.3806, 0.9435, 0.8404], ["O", 0.7817, 0.2399, 0.5653], ["O", 0.8221, 0.7797, 0.5752], ["O", 0.7406, 0.2659, 0.6585], ["O", 0.8202, 0.5413, 0.5499], ["Al", 0.7861, 0.2567, 0.8476], ["O", 0.8032, 0.4978, 0.9502], ["O", 0.2771, 0.2642, 0.483], ["Sc", 0.0309, 0.1653, 0.9193], ["Sc", 0.6253, 0.7487, 0.8003], ["Sc", 0.7975, 0.4544, 0.7818], ["O", 0.3838, 0.796, 0.5514], ["Al", 0.8813, 0.1117, 0.7759], ["O", 0.2537, 0.126, 0.638], ["Al", 0.4513, 0.9407, 0.5407], ["Sc", 0.6997, 0.8916, 0.6062], ["O", 0.2712, 0.1703, 0.7371], ["O", 0.0272, 0.4671, 0.6112], ["Sc", 0.8975, 0.8545, 0.903], ["O", 0.298, 0.827, 0.8788], ["O", 0.101, 0.4627, 0.8827], ["O", 0.7692, 0.2722, 0.4826], ["O", 0.4045, 0.5091, 0.569]]}, "definitions": "The barrier for holes is the channel's valence edge less the insulator's, and that for electrons is the insulator's conduction edge less the channel's. By our own rule, the glass's valence edge passes over one filled level for every 20 anions, which in oxides usually puts it 0.2 to 0.7 eV under the highest, and with nitrogen can put it further. Its conduction edge passes over up to as many empty levels that are spread over fewer than ten atoms.", "run_times": ["r²SCAN and HSE06 on the channel's crystal in our DFT code (8 atoms): 26 s on 16 vCPUs (Intel Xeon).", "melt, quench and vibrations of the glass with PET-MAD, 6 runs (110 atoms): 2,242 to 2,596 s each on 4 vCPUs (AMD EPYC).", "r²SCAN relaxation of the glass in our DFT code, 6 runs (110 atoms): 73 to 520 s each on 16 vCPUs (AMD EPYC, Intel Xeon).", "levels of the glass in our DFT code, once with HSE06 and twice with dielectric-dependent PBE0, 6 runs (110 atoms): 226 to 497 s each on 16 vCPUs (AMD EPYC, Intel Xeon).", "melt and quench of the insulator on the channel with PET-MAD, 10 runs (229 atoms): 603 to 1,257 s each on 16 vCPUs (AMD EPYC, Intel Xeon).", "r²SCAN relaxation of the stack in our DFT code, 10 runs (229 atoms): 97 to 356 s each on 16 vCPUs (AMD EPYC, Intel Xeon)."]}